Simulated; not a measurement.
{"material": "amorphous SiO₂/largely crystalline HfO₂ with an oxide layer of Nd", "family": "dipole layers between amorphous silica and largely crystalline hafnia", "design": {"dopant": "Nd", "codopant": null, "share": 50}, "added_cations_1e14_per_cm2": {"Nd": 7.26}, "method": "Learned potentials made this structure. NEP89 quenched the two films, and PET-MAD relaxed them, and then, with every mass set to 25 u, melted the middle of the stack at 5000 K, held it at 3200 K for 4.5 ps, cooled it to 1400 K in 9 ps and then to 100 K, and relaxed it. r²SCAN in our DFT code at 500 eV (PAW, Γ point, dipole correction) then relaxed it for up to 12 steps, towards 0.12 eV/Å. Atoms tagged 0 stayed where the potentials put them, and those tagged 2 moved as one body. The undoped stacks' and crystalline oxides' values were calculated beforehand in our DFT code, with the same PAW files. A threshold shift is the vacuum step of a blank, which is the same stack with a layer of HfO₂, less this stack's. The learned potential is poor for open 4f shells, so it melted La in place of Nd, and only the DFT relaxation tells the two apart. There Nd is trivalent, with its 4f electrons held in the core, so their levels are left out of the gap.", "check_against_measurements": "This method missed its check: for six elements, differences between mean shifts were 0.32 V off, where 0.25 was allowed and predicting no change gives 0.44. That supports a large change's direction, and not its size. The other quantities are unchecked. No measured shift was compared for Nd.", "limits": "There is no silicon channel, gate metal or fixed charge, and the layer was put at the interface by hand. The potentials have no explicit long-range electrostatics. PET-MAD's energies favour large dipoles more than r²SCAN's do, so it probably exaggerates differences between layers. The slab's free faces can set its gap. The melt's height is fixed by an assumed volume for each oxide, which the added thickness mostly repeats.", "note": "This is one small glass. Its step scatters from glass to glass by 0.6 to 1.2 V, depending on the layer, so only the mean of many is a prediction. A state's shares are as our DFT code divides it among the atoms, and another division would give other shares.", "caution": "Some of these results are doubtful; see the notes after them.", "zero_of_the_shifts": "The blank only adds HfO₂ to HfO₂, which should shift nothing, yet its vacuum step lies 0.26 ± 0.05 V from that of the stack with no layer, for an unknown cause. So the zero of these shifts is unsure by about that much, and those from the blank were mostly more negative than the measured ones.", "threshold_shift_of_all_cells_V": {"mean": -0.508, "standard_error": 0.069, "cells": 127, "mean_from_the_stack_with_no_layer": -0.242}, "r2SCAN": {"vacuum_step_hafnia_less_silica_eV": 1.074, "slab_gap_eV": 3.238, "highest_filled_state_shares": {"Si": 0.0, "O": 0.95, "Hf": 0.04, "Nd": 0.0}, "lowest_empty_state_shares": {"Si": 0.18, "O": 0.63, "Hf": 0.0, "Nd": 0.19}, "threshold_shift_V": -2.582, "largest_force_left_eV_per_angstrom": 0.08, "dopants": {"Nd": {"effective_coordination_number": 4.94, "oxygen_bond_angstrom": 2.362, "share_of_its_oxygens_on_Si": 0.57, "share_of_its_oxygens_on_Hf": 0.5}}, "Si_O_Si_bridges": 41, "oxygens_on_one_Si": 14, "O_O_bonds": 0}, "structure_from_the_learned_potentials": {"cell_angstrom": [10.5, 10.5, 30.0], "elements": "Si O O O O O O Si O Si O O Si O Si Si O O O O O O O Si O Si Si Si O Si O O Si O Si O O O Si Si O O O O O O Si Si O O O O O O Si Si O O O O O Si Si O O O O Si O Si O Si O Hf Hf O Hf Hf Hf O O Hf Hf O O Hf Hf O Hf O O O O O O O Hf O Hf Hf O O O Hf O O O O O O Hf O O Hf O O O Hf O O O Hf O O O Hf O Hf O O O O O O O Hf Hf O Hf Hf O O O O O Nd O O O O O O O Nd Nd Nd O Nd Nd O Nd O O Nd", "tags": "00010101010100010110011010101001110000010110100111100011001011001011111012222121222122121121212221111221221122111111122222211221112121211221211111111111111111111111", "positions_angstrom": [[4.192, 7.309, 6.53], [10.113, 2.678, 7.206], [5.676, 0.878, 5.408], [2.295, 5.585, 10.946], [7.445, 2.252, 6.914], [6.427, 8.22, 12.915], [2.158, 2.069, 6.684], [4.978, 8.505, 12.234], [2.629, 6.923, 6.302], [10.075, 1.731, 11.591], [1.363, 6.406, 8.631], [4.769, 5.974, 10.12], [7.486, 5.762, 8.864], [6.693, 7.176, 8.751], [5.198, 10.013, 6.227], [8.214, 0.293, 10.034], [8.448, 8.192, 6.664], [9.103, 2.995, 11.234], [0.656, 7.604, 11.05], [10.499, 6.681, 6.263], [5.989, 3.708, 5.54], [3.527, 2.763, 10.843], [4.297, 9.678, 13.163], [3.377, 1.341, 7.48], [2.366, 8.456, 14.499], [1.363, 6.176, 7.003], [7.61, 8.765, 13.965], [5.959, 2.256, 6.29], [5.646, 2.69, 12.248], [1.162, 3.162, 7.366], [6.44, 9.789, 7.248], [7.666, 4.916, 10.234], [0.984, 6.294, 10.232], [9.424, 0.325, 11.091], [8.837, 1.728, 7.511], [5.156, 6.067, 6.171], [8.263, 9.516, 9.066], [6.666, 4.734, 7.91], [5.213, 7.354, 9.368], [8.309, 2.53, 15.752], [4.788, 8.552, 5.624], [8.143, 10.227, 13.431], [3.909, 7.268, 12.32], [4.737, 2.256, 7.39], [6.748, 0.644, 10.529], [1.644, 3.34, 8.922], [6.424, 5.077, 6.316], [4.098, 3.131, 12.421], [8.761, 7.662, 14.011], [10.128, 1.611, 13.181], [0.078, 9.806, 14.413], [8.926, 6.031, 8.181], [8.643, 1.626, 9.118], [3.774, 10.405, 6.896], [9.48, 0.397, 14.056], [9.009, 4.638, 11.266], [4.245, 7.67, 8.128], [7.83, 5.786, 5.816], [5.19, 8.511, 10.56], [1.404, 4.589, 6.68], [4.459, 8.922, 15.859], [3.522, 9.566, 14.669], [8.938, 6.659, 6.67], [8.978, 0.225, 6.898], [6.887, 2.474, 14.959], [2.813, 1.052, 8.978], [10.292, 5.187, 10.472], [2.239, 2.247, 9.979], [1.06, 1.827, 10.967], [3.773, 5.92, 11.449], [4.316, 4.764, 12.406], [8.029, 9.513, 7.456], [2.518, 6.988, 18.8], [9.549, 1.423, 24.165], [4.302, 9.256, 23.064], [0.803, 7.818, 24.589], [6.05, 1.421, 24.166], [0.796, 2.89, 19.187], [9.549, 6.672, 24.164], [4.295, 9.448, 20.941], [2.551, 8.14, 22.772], [7.799, 9.259, 23.068], [2.551, 6.669, 24.161], [0.811, 4.23, 20.83], [0.797, 5.377, 24.531], [0.8, 4.006, 23.063], [9.48, 5.758, 20.378], [7.795, 5.379, 24.538], [2.558, 0.39, 20.445], [0.814, 9.43, 20.931], [7.801, 2.572, 24.591], [5.541, 9.766, 18.662], [6.051, 2.892, 22.776], [0.802, 6.742, 20.683], [7.802, 7.821, 24.592], [4.3, 7.818, 24.59], [7.799, 4.009, 23.066], [4.519, 2.484, 17.178], [6.061, 5.642, 20.498], [5.943, 0.196, 20.434], [7.803, 9.95, 20.844], [2.55, 2.889, 22.771], [4.298, 2.568, 24.59], [5.996, 7.392, 16.247], [7.796, 0.13, 24.54], [9.538, 0.17, 22.58], [0.877, 8.105, 17.02], [4.971, 6.12, 15.189], [0.803, 2.568, 24.589], [2.546, 0.165, 22.579], [2.515, 5.58, 20.396], [7.681, 6.704, 20.472], [4.228, 4.231, 20.906], [4.152, 8.273, 19.218], [4.299, 1.485, 20.7], [2.584, 1.782, 18.942], [9.516, 4.414, 18.733], [0.801, 9.256, 23.063], [9.549, 8.144, 22.776], [6.046, 0.169, 22.58], [0.797, 0.127, 24.533], [4.3, 4.007, 23.063], [2.547, 5.415, 22.578], [6.014, 4.361, 18.935], [5.187, 7.098, 17.986], [6.051, 6.67, 24.165], [6.044, 5.418, 22.578], [4.309, 2.948, 19.239], [10.158, 9.908, 18.679], [0.795, 2.365, 17.156], [4.301, 0.127, 24.536], [7.525, 6.156, 16.093], [6.051, 8.143, 22.776], [2.542, 9.542, 18.881], [9.538, 5.419, 22.579], [7.786, 3.221, 19.071], [9.68, 0.226, 20.447], [9.55, 2.894, 22.776], [2.55, 1.42, 24.163], [0.781, 8.165, 19.141], [4.3, 5.376, 24.534], [1.073, 5.923, 15.134], [7.802, 4.172, 20.922], [2.553, 4.263, 18.808], [8.595, 5.184, 12.669], [0.737, 10.4, 16.676], [9.68, 7.012, 18.766], [7.834, 2.281, 17.271], [9.171, 1.135, 15.482], [2.986, 0.456, 15.355], [9.271, 1.976, 19.602], [7.01, 9.043, 15.454], [4.351, 6.772, 20.583], [0.456, 7.594, 13.41], [5.912, 0.754, 16.769], [9.71, 5.92, 16.665], [6.3, 1.788, 19.267], [2.668, 2.784, 15.887], [6.896, 4.772, 14.268], [0.872, 1.476, 20.691], [6.178, 2.711, 10.148], [3.197, 2.722, 13.628], [8.981, 3.938, 15.437], [2.748, 6.874, 16.241]]}, "structure_after_r2SCAN": {"cell_angstrom": [10.5, 10.5, 30.0], "elements": "Si O O O O O O Si O Si O O Si O Si Si O O O O O O O Si O Si Si Si O Si O O Si O Si O O O Si Si O O O O O O Si Si O O O O O O Si Si O O O O O Si Si O O O O Si O Si O Si O Hf Hf O Hf Hf Hf O O Hf Hf O O Hf Hf O Hf O O O O O O O Hf O Hf Hf O O O Hf O O O O O O Hf O O Hf O O O Hf O O O Hf O O O Hf O Hf O O O O O O O Hf Hf O Hf Hf O O O O O Nd O O O O O O O Nd Nd Nd O Nd Nd O Nd O O Nd", "tags": "00010101010100010110011010101001110000010110100111100011001011001011111012222121222122121121212221111221221122111111122222211221112121211221211111111111111111111111", "positions_angstrom": [[4.192, 7.309, 6.53], [10.113, 2.678, 7.206], [5.676, 0.878, 5.408], [2.323, 5.506, 10.816], [7.445, 2.252, 6.914], [6.415, 8.235, 12.722], [2.158, 2.069, 6.684], [4.944, 8.504, 12.125], [2.629, 6.923, 6.302], [10.226, 1.674, 11.563], [1.363, 6.406, 8.631], [4.824, 5.945, 10.11], [7.486, 5.762, 8.864], [6.693, 7.176, 8.751], [5.198, 10.013, 6.227], [8.304, 0.279, 10.059], [8.448, 8.192, 6.664], [9.213, 2.902, 11.205], [0.649, 7.48, 11.12], [10.499, 6.681, 6.263], [5.989, 3.708, 5.54], [3.714, 2.734, 10.774], [4.214, 9.632, 13.05], [3.377, 1.341, 7.48], [2.46, 8.107, 14.383], [1.363, 6.176, 7.003], [7.67, 8.641, 13.721], [5.959, 2.256, 6.29], [5.816, 2.99, 12.23], [1.162, 3.162, 7.366], [6.44, 9.789, 7.248], [7.71, 4.835, 10.191], [0.986, 6.235, 10.222], [9.652, 0.29, 10.928], [8.837, 1.728, 7.511], [5.156, 6.067, 6.171], [8.263, 9.516, 9.066], [6.666, 4.734, 7.91], [5.213, 7.354, 9.368], [8.376, 2.103, 15.589], [4.788, 8.552, 5.624], [8.281, 10.064, 13.168], [3.896, 7.256, 12.185], [4.737, 2.256, 7.39], [6.884, 0.653, 10.651], [1.644, 3.34, 8.922], [6.424, 5.077, 6.316], [4.202, 3.133, 12.416], [8.752, 7.486, 13.698], [10.258, 1.427, 13.133], [0.186, 9.485, 14.188], [8.926, 6.031, 8.181], [8.643, 1.626, 9.118], [3.774, 10.405, 6.896], [9.624, 0.121, 13.874], [9.068, 4.536, 11.218], [4.245, 7.67, 8.128], [7.83, 5.786, 5.816], [5.141, 8.568, 10.46], [1.404, 4.589, 6.68], [4.594, 8.775, 15.645], [3.512, 9.323, 14.552], [8.938, 6.659, 6.67], [8.978, 0.225, 6.898], [7.016, 2.096, 14.727], [2.813, 1.052, 8.978], [10.312, 5.104, 10.39], [2.343, 2.284, 9.977], [1.231, 1.898, 11.041], [3.763, 5.876, 11.398], [4.089, 4.744, 12.45], [8.029, 9.513, 7.456], [2.588, 6.417, 18.545], [9.668, 0.807, 23.966], [4.421, 8.64, 22.865], [0.922, 7.201, 24.389], [6.17, 0.805, 23.966], [0.893, 2.295, 19.032], [9.668, 6.056, 23.964], [4.417, 8.836, 20.724], [2.67, 7.523, 22.572], [7.918, 8.643, 22.868], [2.67, 6.053, 23.962], [0.933, 3.653, 20.625], [0.916, 4.76, 24.331], [0.92, 3.389, 22.863], [9.614, 5.186, 20.203], [7.914, 4.763, 24.338], [2.67, -0.199, 20.264], [0.928, 8.842, 20.718], [7.921, 1.955, 24.392], [5.717, 9.142, 18.447], [6.17, 2.275, 22.576], [0.942, 6.167, 20.475], [7.921, 7.204, 24.392], [4.419, 7.201, 24.39], [7.918, 3.393, 22.866], [4.631, 1.91, 17.024], [6.197, 5.023, 20.33], [6.069, -0.423, 20.241], [7.924, 9.349, 20.649], [2.67, 2.273, 22.571], [4.418, 1.952, 24.39], [6.161, 7.126, 15.954], [7.915, -0.486, 24.34], [9.658, -0.446, 22.381], [0.937, 7.616, 16.796], [5.271, 5.926, 14.763], [0.922, 1.951, 24.39], [2.665, -0.451, 22.38], [2.632, 4.997, 20.162], [7.798, 6.105, 20.29], [4.341, 3.637, 20.709], [4.247, 7.707, 18.963], [4.431, 0.871, 20.509], [2.69, 1.216, 18.8], [9.629, 3.865, 18.534], [0.92, 8.639, 22.864], [9.668, 7.528, 22.577], [6.165, -0.448, 22.38], [0.916, -0.49, 24.333], [4.42, 3.39, 22.863], [2.666, 4.799, 22.379], [6.138, 3.783, 18.738], [5.024, 6.649, 17.46], [6.17, 6.053, 23.965], [6.164, 4.802, 22.378], [4.433, 2.347, 19.074], [10.24, 9.36, 18.484], [0.875, 1.792, 17.014], [4.42, -0.49, 24.336], [7.721, 5.919, 15.966], [6.171, 7.526, 22.577], [2.664, 8.981, 18.666], [9.657, 4.803, 22.379], [7.913, 2.657, 18.896], [9.788, -0.353, 20.26], [9.669, 2.277, 22.577], [2.67, 0.804, 23.963], [0.887, 7.62, 18.927], [4.419, 4.759, 24.335], [1.153, 5.501, 15.004], [7.921, 3.573, 20.734], [2.673, 3.681, 18.579], [8.685, 5.019, 12.646], [0.735, 9.944, 16.487], [9.784, 6.47, 18.613], [7.882, 1.77, 17.08], [9.291, 0.736, 15.345], [2.785, 0.105, 15.251], [9.382, 1.396, 19.403], [7.146, 8.886, 15.25], [4.504, 6.163, 20.252], [0.468, 7.261, 13.432], [6.08, 0.221, 16.7], [9.857, 5.42, 16.572], [6.439, 1.184, 19.085], [2.771, 2.318, 15.857], [7.082, 4.422, 14.216], [0.975, 0.884, 20.527], [6.294, 2.684, 10.157], [3.447, 2.485, 13.61], [9.054, 3.533, 15.382], [2.867, 6.534, 16.035]]}, "notes_on_the_results": {"known_limit": "Where our DFT code holds a lanthanide's 4f shell in the core, it uses pslibrary's PAW files with an added f projector. That projector was set by agreement with VASP, so a repeat in VASP isn't wholly independent. "}, "run_times": ["melt and quench of 2 cells with the learned potential PET-MAD, 64 runs (164 atoms): 2,869 to 5,592 s each on 4 vCPUs (AMD EPYC, Intel Xeon).", "r²SCAN relaxation in our DFT code, 127 runs (164 atoms): 146 to 1,504 s each on 16 vCPUs (AMD EPYC, Intel Xeon).", "HSE06 single point in our DFT code, 4 runs (164 atoms): 504 to 680 s each on 16 vCPUs (AMD EPYC, Intel Xeon)."]}